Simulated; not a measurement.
{"formula": "VGa12Al6", "space_group": "R-3", "property": "orbital make-up of the electronic states", "method": {"name": "r²SCAN, with Löwdin's projections of the states", "program": "our DFT code", "known_error": "In our tests on 61 crystals, our DFT code and VASP agreed within 0.05 eV on a centre and 1 point on a share nine times in ten, but another choice of orbitals often changes a share by 10 to 60% of itself, and typically moves a centre by 0.1 eV, or by 0.3 for an early metal's d and 0.7 for a metal's p."}, "notes": ["Our DFT code projects the states on free atoms' orbitals, made orthogonal by Löwdin's method, and our own script averages over energy, so counts and shares are approximate.", "A shell's centre is the mean energy of the middle 80% of its filled states, over all its element's atoms, and its marks are the means around their 10% and 90% points. Its count includes its share of the bonds, so a formally empty shell has one too.", "Energies are from the Fermi level, and states are counted down to −17 eV. A shell may have gaps between its marks, so its centre is a mean and needn't be a level. Weight in a distant band can pull a mark far out, and the centre too.", "Densities of states are of both spins, and are converged to about 5%, except beside narrow peaks and in dips. Those at the Fermi level are averaged over about 0.1 eV, so beside a steep edge they take in its tail.", "The rest of the states lies in shells that aren't named, such as most elements' outer s, or in no orbital, as between the atoms. Most metals' empty p shells aren't projected on, so their neighbours' counts and shares take in part of that weight."], "values": {"filled_shells": {"V 3d": {"electrons_per_atom": 4.2, "centre_eV": -1.65, "lower_mark_eV": -4.5, "upper_mark_eV": -0.4}, "Ga 4s": {"electrons_per_atom": 1.1, "centre_eV": -6.07, "lower_mark_eV": -10.1, "upper_mark_eV": -1.5}, "Ga 4p": {"electrons_per_atom": 2.0, "centre_eV": -3.95, "lower_mark_eV": -8.9, "upper_mark_eV": -0.7}, "Al 3p": {"electrons_per_atom": 2.0, "centre_eV": -4.33, "lower_mark_eV": -9.1, "upper_mark_eV": -0.9}}, "states_at_the_fermi_level_per_eV_per_atom": 0.36, "mean_states_per_eV_per_atom_in_ranges_from_the_fermi_level": {"−1.5 to 0 eV": 0.41, "−0.3 to 0 eV": 0.37, "0 to 0.3 eV": 0.36, "0 to 1.5 eV": 0.42}, "shares_at_the_fermi_level_percent": {"Ga 4p": 45, "Al 3p": 17, "Ga 4s": 14, "V 3d": 14, "the rest": 9}, "states_at_the_fermi_level_per_eV_per_atom_of_its_element": {"V 3d": 0.97, "Ga 4s": 0.083, "Ga 4p": 0.26, "Al 3p": 0.19}}, "structure": {"cell": {"a": 8.956, "c": 14.494}, "sites": [["V", "3a", 0, 0, 0], ["Ga", "18f", 0.0173, 0.1824, 0.8461], ["Ga", "18f", 0.0911, 0.2219, 0.4212], ["Al", "18f", 0.0148, 0.4681, 0.3457]], "relaxed_in": "r²SCAN", "starting_structure": "a calculated one from the Alexandria database"}, "ground_state": {"method": "r²SCAN", "program": "our DFT code", "energy_above_hull_meV_per_atom": 108, "magnetic_order": "none"}, "notes_on_the_results": {"notes": ["Within 1.5 eV of the Fermi level the density of states, per eV and atom and averaged over about 0.1 eV, is highest (0.50) at the upper end of that range. Within 1.5 eV of the Fermi level it is lowest (0.34) at +0.05 eV."]}, "run_times": {"this_property": ["Our DFT code, r²SCAN single point with density of states (19 atoms, 5×5×5 k-mesh, 10×10×10 k-mesh for the density of states): 41 s on 16 vCPUs (AMD EPYC)."]}}